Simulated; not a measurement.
{"formula": "LaMg4Zn2", "space_group": "P4_2/mnm", "property": "Bader charges", "method": {"name": "r²SCAN, with Bader's analysis of an all-electron density by linearised augmented plane waves (LAPW), on the structure that was relaxed by PAW", "program": "The DFT code, after a first analysis in the DFT code", "known_error": "LAPW is used since a first analysis by PAW showed a very flat density between the atoms. There a small change of the density can create, remove or multiply the electrons outside the atoms, and the DFT code warns that even a small error or strain can change an atom's charge by over 1 e. We give no figure for LAPW's own error, and these values are for one functional, one volume and one k-mesh, and for its default basis. A larger basis can still change or remove a faint maximum."}, "notes": ["A Bader charge is not an oxidation state: in a salt it's usually smaller, and in an alloy it also counts how the atoms share the space.", "Our own script averages the atoms' charges, and gives any maximum of the density on a bond between two like atoms of a non-metal or metalloid to those atoms.", "Electrons between the atoms, as in an electride, count as an atom's unless the density has a maximum there."], "caution": "The crystal's structure or ground state is in some doubt; see the notes after the results.", "structure": {"cell": {"a": 8.352, "c": 4.518}, "sites": [["La", "2a", 0, 0, 0], ["Mg", "8i", 0.1608, 0.5899, 0], ["Zn", "4f", 0.2864, 0.2864, 0]], "relaxed_in": "r²SCAN", "starting_structure": "a calculated one from the Alexandria database"}, "values": {"mean_charges_e": {"La": 1.33, "Mg": 1.1, "Zn": -2.86}, "mean_basin_volumes_Å3": {"La": 26.8, "Mg": 11.0, "Zn": 43.3}}, "ground_state": {"method": "r²SCAN", "program": "dft", "energy_above_hull_meV_per_atom": 18, "magnetic_order": "none"}, "notes_on_the_results": {"notes": ["LAPW finds no maxima of the density that belong to no atom, but a small change of the density could create some.", "A run by PAW on the same build, with a cutoff of 700 eV, has no electrons outside the atoms, and the same charges within 0.02 e.", "The remaining notes are on the crystal's structure and ground state.", "Another structure of this formula, one from Alexandria in space group Cmmm, lies 15 meV per atom below the crystal."]}, "run_times": {"this_property": ["r²SCAN single point with Bader charges (14 atoms, 300 k-points): 64 s on 4 vCPUs (Intel Xeon).", "r²SCAN all-electron LAPW single point with Bader charges (14 atoms, 300 k-points): 2.3 min on 4 vCPUs (Intel Xeon).", "r²SCAN single point with Bader charges (14 atoms, 300 k-points, 700 eV cutoff): 97 s on 4 vCPUs (Intel Xeon).", "Together these used 20 vCPU-minutes."]}}